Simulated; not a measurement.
{"formula": "CaTi3Bi4", "space_group": "Fmmm", "property": "relaxed structure and formation energy", "method": {"name": "r²SCAN", "program": "dft", "known_error": "On compounds other than oxides and halides in our tests, it missed measured formation enthalpies by 0.06 eV per atom and volumes by 1.6% on average."}, "notes": ["A learned potential took the relaxation's first steps, and DFT finished it. No distortion of lower symmetry was looked for, except any that an order of spins or orbitals brings, so the crystal may be unstable against one.", "The values with spin–orbit coupling rest on a further run, with no atom moved. All the others leave it out. In our tests on four compounds of Pb, formation energies lay 0.12 eV per atom below measured enthalpies on average without the coupling, and 0.03 below with it.", "The hull is built from a list of measured and predicted phases of these elements, in the same method. Most of those were relaxed by a learned potential and then loosely by DFT, which in a few left the potential's cell as it was.", "In our tests the cohesive energies of 22 transition metals missed by 0.4 eV per atom on average, and a compound carries its elements' errors in proportion.", "Without spin–orbit coupling, which lowers free atoms of Tl, Pb, Bi and Po, the cohesive energy is too high.", "The states at the Fermi level are averaged over about 0.1 eV.", "A label such as Ti1 counts that element's sites, in the structure's order.", "Our list of phases has no other structure of this formula, so none was compared."], "structure": {"cell": {"a": 5.941, "b": 10.398, "c": 25.268}, "sites": [["Ca", "8i", 0, 0, 0.1951], ["Ti", "8i", 0, 0, 0.4097], ["Ti", "16j", 0.25, 0.25, 0.0935], ["Bi", "8h", 0, 0.3302, 0], ["Bi", "8i", 0, 0, 0.0681], ["Bi", "16m", 0, 0.1601, 0.3155]], "relaxed_in": "r²SCAN", "before_relaxation": {"source": "a calculated one from the Open Quantum Materials Database", "space_group": "Fmmm", "cell": {"a": 5.938, "b": 10.388, "c": 25.202}, "sites": [["Ca", "8i", 0, 0, 0.1951], ["Ti", "8i", 0, 0, 0.4087], ["Ti", "16j", 0.25, 0.25, 0.0942], ["Bi", "8h", 0, 0.3303, 0], ["Bi", "8i", 0, 0, 0.068], ["Bi", "16m", 0, 0.161, 0.3141]]}}, "values": {"formation_energy_eV_per_atom": -0.466, "energy_above_hull_meV_per_atom": 0, "cohesive_energy_eV_per_atom": 3.62, "band_gap_eV": 0.0, "states_at_fermi_level_per_eV_per_atom": 0.34, "unenhanced_sommerfeld_coefficient_mJ_per_K2_per_mol_of_atoms": 0.8, "density_g_per_cm3": 8.68, "volume_Å3_per_atom": 24.39, "magnetic_order": "none", "formation_energy_with_spin_orbit_eV_per_atom": -0.426, "band_gap_with_spin_orbit_eV": 0.0, "states_at_fermi_level_with_spin_orbit_per_eV_per_atom": 0.41, "dimensions_of_bonding": 3, "is_polar": false, "nearest_neighbours_Å": {"Ti–Bi": 2.89, "Ca–Bi": 3.21}, "neighbours": {"Ca": "9 Bi at 3.21 to 3.54 Å", "Ti1": "6 Bi (2 at 2.89, 2 at 2.90 and 2 at 3.02 Å) and 4 Ti at 2.99 Å", "Ti2": "6 Bi (2 at 2.89, 2 at 2.91 and 2 at 3.06 Å) and 4 Ti (2 at 2.97 and 2 at 2.99 Å)", "Bi1": "6 Ti (2 at 2.89 and 4 at 2.91 Å) and 2 Bi at 3.41 Å", "Bi2": "6 Ti (2 at 3.02 and 4 at 3.06 Å), 1 Ca at 3.21 Å and 1 Bi at 3.44 Å", "Bi3": "3 Ti (2 at 2.89 and 1 at 2.90 Å), 3 Bi (1 at 3.33 and 2 at 3.51 Å) and 4 Ca (2 at 3.42, 1 at 3.47 and 1 at 3.54 Å)"}, "shortest_distances_of_other_pairs_Å": {"Ca–Ti": 3.94}, "lowest_mixture_of_other_formulas": [{"formula": "Ti8Bi9", "space_group": "P4/nmm", "share_of_atoms": 0.49, "formation_energy_eV_per_atom": -0.227, "structure_is_from": "the Materials Project"}, {"formula": "Ti5Bi4", "space_group": "I4/m", "share_of_atoms": 0.26, "formation_energy_eV_per_atom": -0.259, "structure_is_from": "Alexandria"}, {"formula": "CaBi", "space_group": "P6_3/mmc", "share_of_atoms": 0.25, "formation_energy_eV_per_atom": -0.939, "structure_is_by_analogy": true}], "energy_above_that_mixture_meV_per_atom": -52}, "notes_on_the_results": {"notes": ["The formation energy is relative to fcc Ca, ω-Ti (lower in r²SCAN than its usual form) and rhombohedral Bi.", "The relaxed crystal is itself among the listed phases, one from OQMD.", "No lower state came from starting with parallel spins."]}, "run_times": {"relaxation_and_ground_state": ["r²SCAN single point, 2 runs (16 atoms): 22 s (96 k-points, light settings) and 58 s (36 k-points, spin-polarised) on 4 vCPUs (AMD EPYC).", "r²SCAN single point, 3 runs (16 atoms): from 10 s (240 k-points) to 46 s (96 k-points, spin-polarised, light settings) on 16 vCPUs (AMD EPYC), summing to 76 s.", "r²SCAN relaxation (16 atoms, 120 k-points, 5 steps): 57 s on 16 vCPUs (AMD EPYC).", "r²SCAN single point with band energies (16 atoms, 120 k-points, bands at 143 k-points): 31 s on 16 vCPUs (AMD EPYC).", "r²SCAN single point with density of states (16 atoms, 75 k-points, 600-point k-mesh for the density of states): 18 s on 16 vCPUs (AMD EPYC).", "r²SCAN+SOC single point with density of states (16 atoms, 75 k-points, 600-point k-mesh for the density of states): 6.5 min on 16 vCPUs (AMD EPYC).", "Together these used 2.6 vCPU-hours."]}}